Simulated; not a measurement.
{"formula": "Fr2PbCl6", "space_group": "Fm-3m", "property": "spin–orbit splittings at the band edges", "method": {"name": "r²SCAN with spin–orbit coupling", "program": "dft", "known_error": "In our tests on 11 semiconductors with no atom heavier than tellurium, r²SCAN's split-off energies were typically 5% under the measured ones (in Carrier and Wei, arXiv:cond-mat/0403409), while its gaps are usually too narrow, and its spin splittings have had only one test against measurement (Sakano et al., arXiv:1205.3005)."}, "notes": ["The bands, and so the gap, were made self-consistent with spin–orbit coupling, with no atom moved.", "The crystal has an inversion, which with time reversal keeps every level twofold, so no band's spins are split.", "The remaining notes are on the crystal's structure and ground state.", "Nearly all the compounds of Fr from which the hull is built are copies of like elements' compounds, so a missing competing phase is likelier than usual.", "The gap of a halide in r²SCAN+rVV10 is typically 25 to 35% too narrow, by our tests."], "structure": {"cell": {"a": 10.496}, "sites": [["Fr", "8c", 0.25, 0.25, 0.25], ["Pb", "4a", 0, 0, 0], ["Cl", "24e", 0.2426, 0, 0]], "relaxed_in": "r²SCAN+rVV10", "starting_structure": "a guess, made by putting other elements into another crystal's structure, with its cell estimated from like compounds, by learned potentials and a fit to DFT's volumes"}, "values": {"r²SCAN_gap_without_the_coupling_eV": 1.69, "r²SCAN_gap_with_the_coupling_eV": 1.69, "valence_top_at": "Γ", "conduction_bottom_at": "Γ", "valence_spin_splitting_meV": 0, "valence_spin_splitting_coefficient_α_eV_Å": 0, "conduction_spin_splitting_meV": 0, "conduction_spin_splitting_coefficient_α_eV_Å": 0}, "ground_state": {"method": "r²SCAN+rVV10", "program": "dft", "energy_above_hull_meV_per_atom": 0, "magnetic_order": "none"}, "notes_on_the_results": {"notes": ["Without the coupling, the valence edge at Γ is a threefold level. With it, the second pair of levels there lies under 1 meV lower than the first, and the third 70 meV lower. The closest fit to one threefold level has a split-off energy of 70 meV. That doesn't count as a value, since without the coupling another level lies only 224 meV beyond it, and may be among those pairs.", "Without the coupling, the conduction edge isn't a threefold level that lies clear of the other bands, so it gets no split-off energy."]}, "run_times": {"this_property": ["r²SCAN single point, 2 runs (9 atoms): 6 s (3×3×3 k-mesh) and 9 s (5×5×5 k-mesh) on 4 vCPUs (Intel Xeon).", "r²SCAN single point with band energies, 2 runs (9 atoms, 3×3×3 k-mesh): 8 s (bands at 2 k-points) and 14 s (bands at 20 k-points) on 4 vCPUs (Intel Xeon).", "r²SCAN+SOC single point with band energies (9 atoms, 3×3×3 k-mesh, with a search for the band edges over many further k-points): 20 s on 16 vCPUs (AMD EPYC).", "Together these used 7.8 vCPU-minutes."]}}